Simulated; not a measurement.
{"formula": "AlCr2VO6", "space_group": "R3", "property": "infrared spectrum", "method": {"name": "r²SCAN+U (U = 1 eV on Cr and 1 eV on V), from the harmonic vibrations at Γ and the Born charges, with those charges from Berry phases, and with the electronic permittivity in HSE06", "program": "dft", "known_error": "In our tests of r²SCAN on 200 measured infrared and Raman lines of 41 crystals, half of the frequencies were within 1.6% and nine in ten within 7%, soft ones worst, but no intensity was compared with a measurement; none of those tests was on a magnet."}, "notes": ["In our tests HSE06's electronic permittivity was 5% below the measured one in MnO, and 7 to 25% below PBEsol+U's in four oxides.", "By symmetry, the optical modes are 9A + 9E, seen in both Raman and infrared spectra.", "Only a few kinds of bond are examined in naming a mode's motion, so it may also stretch others.", "The lines are at their harmonic, transverse frequencies. Stability away from Γ wasn't calculated. Intensities are areas, averaged over directions and for a mole of the formula as it's written. A relative one has the largest as 100. Brackets give the direction of the field that is absorbed. Only the main shares of the kinetic energy are given.", "The remaining notes are on the crystal's structure and ground state.", "In our tests on oxides, the gap in r²SCAN with a U missed measured ones by 0.5 eV on average, and was about as often too wide as too narrow.", "r²SCAN+U can choose the wrong magnetic order, or give one to a crystal that really has none."], "caution": "The crystal's structure or ground state is in some doubt; see the notes after the results.", "values": {"infrared_active_lines": 18, "strongest_line_cm-1": 530, "its_intensity_km_per_mol": 2955, "total_intensity_km_per_mol": 9095, "highest_polar_longitudinal_frequency_cm-1": 779, "lines": [{"frequency_cm-1": 253, "symmetry": "A (∥ c)", "relative_intensity": 0, "raman_active": true, "kinetic_energy": "Cr 48%, V 38%"}, {"frequency_cm-1": 294, "symmetry": "E (⊥ c)", "relative_intensity": 7, "raman_active": true, "kinetic_energy": "V 47%, Cr 39%"}, {"frequency_cm-1": 314, "symmetry": "E (⊥ c)", "relative_intensity": 0, "raman_active": true, "kinetic_energy": "Cr 58%, O 22%"}, {"frequency_cm-1": 326, "symmetry": "A (∥ c)", "relative_intensity": 2, "raman_active": true, "kinetic_energy": "Cr 46%, Al 25%, V 24%"}, {"frequency_cm-1": 340, "symmetry": "E (⊥ c)", "relative_intensity": 5, "raman_active": true, "kinetic_energy": "O 78%"}, {"frequency_cm-1": 380, "symmetry": "A (∥ c)", "relative_intensity": 27, "raman_active": true, "kinetic_energy": "O 79%"}, {"frequency_cm-1": 384, "symmetry": "E (⊥ c)", "relative_intensity": 20, "raman_active": true, "kinetic_energy": "O 78%"}, {"frequency_cm-1": 428, "symmetry": "E (⊥ c)", "relative_intensity": 20, "raman_active": true, "kinetic_energy": "Cr 37%, O 31%, Al 28%"}, {"frequency_cm-1": 448, "symmetry": "A (∥ c)", "relative_intensity": 0, "raman_active": true, "kinetic_energy": "O 90%"}, {"frequency_cm-1": 475, "symmetry": "A (∥ c)", "relative_intensity": 0, "raman_active": true, "kinetic_energy": "Cr 39%, Al 38%"}, {"frequency_cm-1": 490, "symmetry": "E (⊥ c)", "relative_intensity": 21, "raman_active": true, "kinetic_energy": "O 78%"}, {"frequency_cm-1": 524, "symmetry": "A (∥ c)", "relative_intensity": 71, "raman_active": true, "kinetic_energy": "O 81%", "motion": "stretches Cr–O"}, {"frequency_cm-1": 530, "symmetry": "E (⊥ c)", "relative_intensity": 100, "raman_active": true, "kinetic_energy": "O 81%", "motion": "stretches Cr–O"}, {"frequency_cm-1": 575, "symmetry": "A (∥ c)", "relative_intensity": 1, "raman_active": true, "kinetic_energy": "O 95%"}, {"frequency_cm-1": 607, "symmetry": "E (⊥ c)", "relative_intensity": 32, "raman_active": true, "kinetic_energy": "O 91%", "motion": "stretches Cr–O"}, {"frequency_cm-1": 638, "symmetry": "E (⊥ c)", "relative_intensity": 0, "raman_active": true, "kinetic_energy": "O 95%", "motion": "stretches Cr–O"}, {"frequency_cm-1": 648, "symmetry": "A (∥ c)", "relative_intensity": 1, "raman_active": true, "kinetic_energy": "O 99%", "motion": "stretches Cr–O"}, {"frequency_cm-1": 701, "symmetry": "A (∥ c)", "relative_intensity": 0, "raman_active": true, "kinetic_energy": "O 99%", "motion": "stretches Cr–O"}]}, "structure": {"cell": {"a": 4.936, "c": 13.55}, "sites": [["Al", "3a", 0, 0, 0], ["Cr", "3a", 0, 0, 0.1987], ["Cr", "3a", 0, 0, 0.6984], ["V", "3a", 0, 0, 0.4999], ["O", "9b", -0.0002, 0.7016, 0.0981], ["O", "9b", 0.0133, 0.3603, 0.2693]], "relaxed_in": "r²SCAN+U (U = 1 eV on Cr and 1 eV on V)", "starting_structure": "a calculated one from the Alexandria database"}, "ground_state": {"method": "r²SCAN+U", "program": "dft", "energy_above_hull_meV_per_atom": 17, "magnetic_order": "ferrimagnetic", "kind_of_order_is_decided_in_this_method": false}, "notes_on_the_results": {"notes": ["The Born charges, as means over directions and each element's atoms, are 3.27 for Al, 3.31 for Cr, 3.51 for V and −2.23 for O. A line's dipole needn't follow from the mean Born charges, since their principal values run from −3.00 to −1.33 for O.", "The remaining notes are on the crystal's structure and ground state.", "The magnetic order is undecided, since the lowest states are too close to rank with confidence.", "The gap depends on the order: in r²SCAN+U and on the same k-points, another state, with opposed spins and no net moment, has a gap that is 0.08 eV narrower."]}, "run_times": {"this_property": ["r²SCAN+U finite-difference Γ-point phonons with their ground state (10 atoms, 196 k-points, spin-polarised): 3.2 min on 16 vCPUs (Intel Xeon).", "r²SCAN+U single point with Berry-phase polarisation (10 atoms, 6×6×6 k-mesh, spin-polarised): 27 s on 4 vCPUs (Intel Xeon).", "r²SCAN+U single point with Berry-phase polarisation, 20 runs (10 atoms, 6×6×6 k-mesh, spin-polarised): 15 to 36 s each on 16 vCPUs (Intel Xeon), summing to 7.4 min.", "HSE06 single point (10 atoms, 4×4×4 k-mesh, spin-polarised): 32 s on 16 vCPUs (Intel Xeon).", "HSE06 DFPT permittivity and Born charges with their ground state (10 atoms, 4×4×4 k-mesh, further k-points of its own for the field's response, spin-polarised): 2.7 min on 16 vCPUs (Intel Xeon).", "Together these used 3.7 vCPU-hours."]}}